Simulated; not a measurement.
{"formula": "Nd3Pt2", "space_group": "R-3", "property": "Bader charges", "method": {"name": "r²SCAN, with Bader's analysis of the density", "program": "our DFT code", "known_error": "In our tests on ten compounds of lanthanides with 4f in the core, our DFT code's charge on the lanthanide was 0.03 to 0.08 e higher than VASP's, and no other element's differed by more."}, "notes": ["Sites are numbered by element in the order of the structure's list, and are given only where an element's atoms differ by 0.05 e or more.", "A Bader charge is not an oxidation state: in a salt it's usually smaller, and in an alloy it also counts how the atoms share the space.", "Our own script averages the atoms' charges, and gives any maximum of the density on a bond between two like atoms of a non-metal or metalloid to those atoms.", "Electrons between the atoms, as in an electride, count as an atom's unless the density has a maximum there.", "The values leave out spin–orbit coupling.", "The remaining notes are on the crystal's structure and ground state.", "Nd is calculated as trivalent, with its 4f electrons held in the core, so their moment and levels are left out. Its PAW file is pslibrary's, regenerated with an added f projector that was set by agreement with VASP.", "The ground state's values with spin–orbit coupling are our DFT code's without it, plus the changes that VASP finds in r²SCAN, since our DFT code can't add it with our PAW files that hold 4f electrons in the core."], "structure": {"cell": {"a": 8.978, "c": 17.086}, "sites": [["Nd", "3a", 0, 0, 0], ["Nd", "6c", 0, 0, 0.1992], ["Nd", "18f", 0.012, 0.2584, 0.5919], ["Pt", "18f", 0.0178, 0.6134, 0.5706]], "relaxed_in": "r²SCAN", "starting_structure": "a calculated one from the Materials Project"}, "values": {"mean_charges_e": {"Nd": 1.3, "Pt": -1.95}, "charges_of_unlike_sites_e": {"Nd1": 1.33, "Nd2": 1.35, "Nd3": 1.28}, "mean_basin_volumes_Å3": {"Nd": 23.1, "Pt": 31.6}}, "ground_state": {"method": "r²SCAN", "program": "our DFT code", "energy_above_hull_meV_per_atom": 10, "magnetic_order_without_4f_moments": "none"}, "run_times": {"this_property": ["Our DFT code, r²SCAN single point with Bader charges (15 atoms, 324 k-points): 27 s on 16 vCPUs (AMD EPYC)."]}}